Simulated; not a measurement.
{"formula": "RbS3", "space_group": "P-1", "property": "relaxed structure and formation energy", "method": {"name": "r²SCAN+rVV10", "program": "dft"}, "notes": ["The hull is built from a list of measured and predicted phases of these elements, in the same method. Most of those were relaxed by a learned potential and then loosely by DFT, which in a few left the potential's cell as it was.", "A label such as S1 counts that element's sites, in the structure's order.", "The formation energy is relative to bcc Rb and orthorhombic S₈."], "caution": "Some of these results are doubtful; see the notes after them.", "structure": {"cell": {"a": 6.251, "b": 6.739, "c": 6.774, "alpha": 89.16, "beta": 117.64, "gamma": 106.23}, "sites": [["Rb", "2i", -0.0545, 0.2902, 0.23], ["S", "2i", -0.0597, 0.1826, 0.7296], ["S", "2i", 0.318, 0.2409, 0.8621], ["S", "2i", 0.4737, 0.4691, 0.7387]], "relaxed_in": "r²SCAN+rVV10", "before_relaxation": {"source": "a calculated one from the Alexandria database", "space_group": "P-1", "cell": {"a": 6.806, "b": 6.818, "c": 6.99, "alpha": 90.17, "beta": 105.46, "gamma": 103.63}, "sites": [["Rb", "2i", 0.0448, 0.2744, 0.265], ["S", "2i", 0.0445, 0.247, 0.7647], ["S", "2i", 0.3572, 0.3431, 0.786], ["S", "2i", 0.4533, 0.6409, 0.7964]]}}, "values": {"formation_energy_eV_per_atom": -0.61, "energy_above_hull_meV_per_atom": 38, "cohesive_energy_eV_per_atom": 3.12, "band_gap_eV": 1.09, "gap_is_direct": false, "least_direct_gap_eV": 1.11, "density_g_per_cm3": 2.51, "volume_Å3_per_atom": 30.06, "magnetic_order": "none", "dimensions_of_bonding": 3, "is_polar": false, "nearest_neighbours_Å": {"S–S": 1.97, "Rb–S": 3.4}, "neighbours": {"Rb": "10 S at 3.40 to 3.74 Å [2 more S at 3.87 Å]", "S1": "1 S at 2.02 Å and 4 Rb (1 at 3.41, 1 at 3.43 and 2 at 3.46 Å)", "S2": "2 S at 1.97 and 2.02 Å (113° apart) and 2 Rb at 3.42 and 3.45 Å", "S3": "1 S at 1.97 Å and 4 Rb at 3.40 to 3.74 Å"}, "lowest_mixture_of_other_formulas": [{"formula": "Rb2S5", "space_group": "P2_12_12_1", "share_of_atoms": 0.875, "formation_energy_eV_per_atom": -0.74, "structure_is_from": "the Materials Project"}, {"formula": "S", "share_of_atoms": 0.125}], "energy_above_that_mixture_meV_per_atom": 38}, "notes_on_the_results": {"notes": ["DFT reaches this structure both by itself and after a learned potential has taken the relaxation's first steps. No distortion of lower symmetry was looked for, except any that an order of spins or orbitals brings, so the crystal may be unstable against one.", "The crystal's relaxation moved far from the starting structure.", "Another structure of this formula, one built by analogy with a form of CsS₃, in space group P-1 too but with its atoms arranged differently, lies 35 meV per atom below the crystal. That structure has a formation energy of −0.645 eV per atom and 27.6 Å³ per atom, and is listed with 16 atoms in its primitive cell. On its own mesh of k-points, that structure's gap is 1.9 eV in r²SCAN+rVV10.", "No moments survive from a start with parallel spins.", "The band gap is indirect, from a point near k = (0.2, 0.24, 0.05) to the zone-boundary point k = (0.5, 0, 0). The least direct gap lies at the zone-boundary point k = (0.5, 0, 0). Here k is in the reciprocal axes of the conventional cell.", "At its size, the gap in r²SCAN+rVV10 is typically 20 to 40% too narrow, by our tests, and can be under half the real one."], "on_the_method": {"known_error": "On compounds with a large volume per atom in our tests, it missed measured formation enthalpies by 0.06 eV per atom and volumes by 1.7% on average. Its competing phases and elements may have used any of our builds. Put on one zero, their energies agreed within 0.13 meV per atom in nine of ten, but about one magnetic run in fifty ended in another state."}}, "run_times": {"relaxation_and_ground_state": ["The learned potential PET-MAD, first guess at the structure, which DFT may not use (8 atoms): 10 s on 4 vCPUs (Intel Xeon).", "r²SCAN+rVV10 single point, 2 runs (8 atoms, 36 k-points, spin-polarised): 19 s each on 4 vCPUs (Intel Xeon).", "r²SCAN+rVV10 single point (8 atoms, 180 k-points): 6 s on 16 vCPUs (Intel Xeon).", "r²SCAN+rVV10 relaxation, 4 runs (8 atoms): from 2 s (36 k-points, 2 steps) to 7 s (36 k-points, 16 steps) on 16 vCPUs (AMD EPYC), summing to 21 s.", "r²SCAN+rVV10 relaxation (8 atoms, 18 k-points, 16 steps): 14 s on 4 vCPUs (AMD EPYC).", "r²SCAN+rVV10 single point with band energies, 2 runs (8 atoms, 48 k-points): 4 s (bands at 61 k-points) and 6 s (bands at 156 k-points) on 16 vCPUs (Intel Xeon).", "r²SCAN+rVV10 single point with band energies (8 atoms, 48 k-points, bands at 15 k-points): 10 s on 4 vCPUs (Intel Xeon).", "Together these used 15 vCPU-minutes."]}}